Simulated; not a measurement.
{"formula": "C6H7ClO4S", "space_group": "P2_12_12_1", "property": "electric field gradients and quadrupole couplings", "method": {"name": "r²SCAN+rVV10", "program": "dft", "known_error": "In our tests on 74 crystals, 83 quadrupole couplings of various elements lay typically 10% from the measured ones, and within 25% four times in five, though small ones can be far off."}, "notes": ["The gradients are for atoms at rest. Vzz is the tensor's principal value of largest size. A coupling is the size of eQVzz/h, for the isotope's tabulated quadrupole moment Q (Stone, IAEA, INDC(NDS)-0833, 2021). A site's number counts its element's sites in the structure's order.", "Our tests had no ²H. Where water or a CH₃, NH₃ or NH₄ group turns, a measured coupling is an average, and can be far smaller.", "The remaining notes are on the crystal's structure and ground state.", "In a crystal of molecules, the gap in r²SCAN+rVV10 was typically 35 to 45% narrower than by G₀W₀ in our tests."], "caution": "Some of these results are doubtful; see the notes after them.", "values": {"sites": {"C1": {"Vzz_1e21_V_per_m2": 5.47, "asymmetry": 0.32}, "C2": {"Vzz_1e21_V_per_m2": 3.1, "asymmetry": 0.19}, "C3": {"Vzz_1e21_V_per_m2": 3.51, "asymmetry": 0.68}, "C4": {"Vzz_1e21_V_per_m2": 5.23, "asymmetry": 0.31}, "C5": {"Vzz_1e21_V_per_m2": 0.91, "asymmetry": 0.92}, "C6": {"Vzz_1e21_V_per_m2": 1.02, "asymmetry": 0.74}, "H1": {"Vzz_1e21_V_per_m2": 2.79, "asymmetry": 0.05, "isotope": "2H", "quadrupole_coupling_size_MHz": 0.193, "highest_NQR_line_MHz": 0.147}, "H2": {"Vzz_1e21_V_per_m2": 2.6, "asymmetry": 0.07, "isotope": "2H", "quadrupole_coupling_size_MHz": 0.18, "highest_NQR_line_MHz": 0.138}, "H3": {"Vzz_1e21_V_per_m2": 2.68, "asymmetry": 0.02, "isotope": "2H", "quadrupole_coupling_size_MHz": 0.185, "highest_NQR_line_MHz": 0.14}, "H4": {"Vzz_1e21_V_per_m2": 2.73, "asymmetry": 0.03, "isotope": "2H", "quadrupole_coupling_size_MHz": 0.189, "highest_NQR_line_MHz": 0.143}, "H5": {"Vzz_1e21_V_per_m2": 2.75, "asymmetry": 0.03, "isotope": "2H", "quadrupole_coupling_size_MHz": 0.19, "highest_NQR_line_MHz": 0.144}, "H6": {"Vzz_1e21_V_per_m2": 2.68, "asymmetry": 0.04, "isotope": "2H", "quadrupole_coupling_size_MHz": 0.185, "highest_NQR_line_MHz": 0.141}, "H7": {"Vzz_1e21_V_per_m2": 2.68, "asymmetry": 0.02, "isotope": "2H", "quadrupole_coupling_size_MHz": 0.185, "highest_NQR_line_MHz": 0.14}, "O1": {"Vzz_1e21_V_per_m2": 12.4, "asymmetry": 0.34, "isotope": "17O", "quadrupole_coupling_size_MHz": 7.69, "highest_NQR_line_MHz": 2.26}, "O2": {"Vzz_1e21_V_per_m2": 17.3, "asymmetry": 0.99, "isotope": "17O", "quadrupole_coupling_size_MHz": 10.7, "highest_NQR_line_MHz": 2.84}, "O3": {"Vzz_1e21_V_per_m2": 12.1, "asymmetry": 0.25, "isotope": "17O", "quadrupole_coupling_size_MHz": 7.48, "highest_NQR_line_MHz": 2.22}, "O4": {"Vzz_1e21_V_per_m2": -16.7, "asymmetry": 0.93, "isotope": "17O", "quadrupole_coupling_size_MHz": 10.3, "highest_NQR_line_MHz": 2.76}, "S": {"Vzz_1e21_V_per_m2": 6.65, "asymmetry": 0.94, "isotope": "33S", "quadrupole_coupling_size_MHz": 11.2, "highest_NQR_line_MHz": 6.34}, "Cl": {"Vzz_1e21_V_per_m2": 34.9, "asymmetry": 0.1, "Vzz_axis": "towards a neighbouring C", "isotope": "35Cl", "quadrupole_coupling_size_MHz": 69.0, "highest_NQR_line_MHz": 34.6}}}, "structure": {"cell": {"a": 6.595, "b": 10.825, "c": 10.791}, "sites": [["C", "4a", 0.027, 0.043, 0.1227], ["C", "4a", 0.0348, 0.7824, 0.0784], ["C", "4a", 0.0324, 0.8581, 0.9812], ["C", "4a", 0.0328, 0.9955, 0.989], ["C", "4a", 0.0413, 0.8289, 0.2088], ["C", "4a", 0.1251, 0.9596, 0.216], ["H", "4a", 0.034, 0.6834, 0.0624], ["H", "4a", 0.0854, 0.1371, 0.126], ["H", "4a", 0.1121, 0.3256, 0.2521], ["H", "4a", 0.1027, 0.9989, 0.3081], ["H", "4a", 0.135, 0.7673, 0.2646], ["H", "4a", 0.157, 0.0374, 0.9379], ["H", "4a", 0.2122, 0.0405, 0.6964], ["O", "4a", 0.0048, 0.4737, 0.9767], ["O", "4a", 0.1531, 0.5455, 0.5685], ["O", "4a", 0.1836, 0.275, 0.971], ["O", "4a", 0.1913, 0.5469, 0.3491], ["S", "4a", 0.1907, 0.4068, 0.9673], ["Cl", "4a", 0.0313, 0.8005, 0.8302]], "relaxed_in": "r²SCAN+rVV10", "starting_structure": "a measured one from the Crystallography Open Database"}, "ground_state": {"method": "r²SCAN+rVV10", "program": "dft", "energy_above_hull_meV_per_atom": 290, "magnetic_order": "none"}, "notes_on_the_results": {"notes": ["Among the atoms of Cl, Vzz lies along 4 different directions.", "By Löwdin's projections, Cl's p orbital along the axis of Vzz holds 1.28 electrons, and the two across it 1.94 each on average. These counts move charge from anions to cations, so they compare only between sites with like neighbours, and to about 0.03 electron. In our tests such counts followed large changes of a gradient, but not always those of about 10%.", "Where the asymmetry is near 1, Vzz's sign and axis say little."]}, "run_times": {"this_property": ["r²SCAN+rVV10 single point with electric field gradients (76 atoms, 54 k-points): 21 s on 16 vCPUs (AMD EPYC).", "r²SCAN+rVV10 single point (76 atoms, 54 k-points): 59 s on 16 vCPUs (Intel Xeon).", "Together these used 21 vCPU-minutes."]}}